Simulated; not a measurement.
{"formula": "La12InGe5", "space_group": "Immm", "property": "plasma frequency and Fermi velocity", "method": {"name": "r²SCAN", "program": "The DFT code and BoltzTraP2 26.3.1", "known_error": "In our tests on 28 metals, its plasma frequencies missed the measured ones by 13% in the median and were mostly too high, most of all in the magnets Fe and FeSn, at 1.7 and 2.6 times the measured."}, "notes": ["BoltzTraP2 interpolated the bands from 439 irreducible k-points. The sums over the Fermi surface are at 300 K, without spin–orbit coupling. The plasma frequency is Drude's, unscreened. All electrons are taken to have one mean free path λ, which isn't calculated. Correlations that make electrons heavier are left out.", "These are the figures of the magnetic order that is given, and can change much with that order."], "caution": "The crystal's structure or ground state is in some doubt; see the notes after the results.", "structure": {"cell": {"a": 9.973, "b": 10.361, "c": 10.955}, "sites": [["La", "8l", 0, 0.1975, 0.2657], ["La", "8m", 0.2913, 0, 0.1787], ["La", "8n", 0.2337, 0.3197, 0], ["In", "2a", 0, 0, 0], ["Ge", "2c", 0.5, 0.5, 0], ["Ge", "4h", 0, 0.3738, 0.5], ["Ge", "4j", 0.5, 0, 0.3846]], "relaxed_in": "r²SCAN", "starting_structure": "a calculated one from the Alexandria database"}, "values": {"plasma_frequency_eV": 1.16, "rms_fermi_velocity_1e5_m_per_s": 1.34, "resistivity_times_mean_free_path_1e-16_ohm_m2": 53.8, "lowest_plasma_frequency_eV": 1.01, "highest_plasma_frequency_eV": 1.39, "resistivity_times_mean_free_path_along_best_axis_1e-16_ohm_m2": 39.4, "resistivity_times_mean_free_path_along_worst_axis_1e-16_ohm_m2": 67.0}, "ground_state": {"method": "r²SCAN", "program": "dft", "energy_above_hull_meV_per_atom": 74, "magnetic_order": "antiferromagnetic", "kind_of_order_is_decided_in_this_method": false}, "notes_on_the_results": {"notes": ["The plasma frequency is 1.39 eV along b, 1.03 along c and 1.01 along a, with a root mean square of 1.16. On their own k-mesh, these sums have 0.89 states per eV and atom at the Fermi level.", "The resistivity times λ is 39.4 × 10⁻¹⁶ Ω m² along b, 64.4 along c and 67.0 along a, with a harmonic mean of 53.8.", "The remaining notes are on the crystal's structure and ground state.", "The magnetic order is undecided, since the lowest states are too close to rank with confidence. Only some starts reach its moments, and DFT often gives such a metal moments that the real one lacks, so this one's may not be real."]}, "run_times": {"this_property": ["r²SCAN single point with band energies, 7 runs (18 atoms, 192 k-points, spin-polarised): from 2.4 min (bands at 27 k-points) to 9.4 min (bands at 320 k-points) on 16 vCPUs, summing to 45 min.", "BoltzTraP2, band interpolation and Boltzmann transport, 4 runs (18 atoms, 22 bands): from 4 s (27 irreducible k-points) to 5 s (439 irreducible k-points) on 4 vCPUs (AMD EPYC), summing to 18 s.", "Together these used 12 vCPU-hours."]}}